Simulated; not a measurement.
{"material": "amorphous Ti₀.₆Sr₀.₄O₁.₆ on GaN", "family": "amorphous insulators on GaN and silicon carbide", "design": {"channel": "GaN", "host": "Ti", "guest": "Sr", "share": 0.4, "nitrogen": 0}, "what": "one periodic stack of amorphous Ti₀.₆Sr₀.₄O₁.₆ and GaN(0001), with two interfaces", "formula": "Ga120Sr16Ti24H18N120O73", "method": "Quenched from the melt with the learned potential PET-MAD, and partly relaxed in r²SCAN with the channel's inner planes held. The barriers use this stack's line-up, HSE06 edges for the channel, and dielectric-dependent PBE0 edges for the vibrating glass. The channel is two mirrored halves, whose backs are capped with hydrogen and face each other across a gap.", "check_against_measurements": {"summary": "Barriers for holes were compared with 18 photoemission values from three groups, mostly of simple oxides on GaN. A change of insulator within one group's values was 0.63 eV off, against 1.03 eV for predicting no change, but among the metal oxides alone it was hardly better than predicting no change. Barriers for electrons failed the same check (1.6 eV off, no better than no change), and oxynitrides, the interface's own dipole and the other properties are unchecked.", "properties": {"barrier for holes": {"bar": "missed, with an error in a change of 0.63 eV, where 0.5 was allowed and predicting no change gives 1.03", "least_change_taken_as_resolved": "0.65 eV"}}, "failed": {"barrier for electrons": "an error in a change of 1.63 eV, against a bar of 0.50 and 1.60 for predicting no change"}}, "known_limit": "Against 12 measured cases on GaN and SiC, ten of this method's conduction edges were within about 0.8 eV, as often high as low. MgO's was about 3 eV too low, and that of an oxide of Al and Ti 1.5 eV too high. So a change in the barrier for electrons between insulators was no better than predicting none.", "caveats": ["By our own rule, a cell is partly crystallised if its cations' strongest Bragg peak is over half a perfect crystal's. Glassy ones have 0.15 to 0.4 of it, and some lie between.", "The hybrid's gaps of these glasses can miss those of real films by about 2 eV either way. Silica's is 9.9 eV against a measured 8.9 (Afanas'ev and Stesmans, 2000), and MgO's barriers on GaN are 2.3 eV for holes and 0.1 for electrons, against a measured 1.2 and 2.8 (Supardan and colleagues, 2019)."], "against_photoemission": "This very pair wasn't compared. In the check's TiO₂ on GaN, the insulator's conduction edge over the channel's valence edge is 0.53 eV above one group's measured value, and the barrier for holes is 0.34 eV above one group's measured value. This design may miss by another amount.", "quench_ps": 13.8, "partly_crystallised": false, "strongest_bragg_peak_of_the_cations": 0.274, "barriers_ev": {"electrons": 1.554, "holes": 0.908}, "r2scan_gap_at_one_k_point_ev": 2.338, "largest_force_left_ev_angstrom": 0.053, "structure_from_learned_potential": {"lattice_angstrom": [[9.567, 5.524, 0.0], [-9.567, 5.524, 0.0], [0.0, 0.0, 46.782]], "sites_fractional": [["Ga", 0.0053, 0.5021, 0.6013], ["Ga", 0.1655, 0.8354, 0.6014], ["Ga", 0.9947, 0.003, 0.5975], ["Ga", 0.1793, 0.3273, 0.5997], ["Ga", 0.3363, 0.6698, 0.605], ["Ga", 0.3349, 0.1822, 0.5969], ["Ga", 0.4836, 0.4847, 0.5986], ["Ga", 0.6702, 0.8316, 0.6011], ["Ga", 0.5008, 0.0037, 0.5996], ["Ga", 0.6736, 0.3375, 0.5988], ["Ga", 0.8343, 0.6648, 0.5976], ["Ga", 0.8357, 0.1643, 0.5991], ["N", 0.1716, 0.6712, 0.5875], ["N", 0.3323, 0.0065, 0.5879], ["N", 0.164, 0.1616, 0.5828], ["N", 0.3309, 0.5053, 0.5859], ["N", 0.5028, 0.8356, 0.5882], ["N", 0.5084, 0.3356, 0.5846], ["N", 0.6584, 0.6568, 0.5876], ["N", 0.8275, 0.9974, 0.5841], ["N", 0.6695, 0.1686, 0.5857], ["N", 0.8392, 0.4999, 0.5853], ["N", 0.0003, 0.837, 0.586], ["N", 0.0079, 0.3334, 0.5887], ["Ga", 0.1681, 0.6672, 0.5455], ["Ga", 0.3327, 0.0002, 0.5448], ["Ga", 0.1659, 0.1662, 0.5425], ["Ga", 0.3327, 0.5017, 0.5444], ["Ga", 0.5001, 0.8327, 0.5456], ["Ga", 0.5017, 0.334, 0.5431], ["Ga", 0.6653, 0.6657, 0.5447], ["Ga", 0.8321, 0.9995, 0.5434], ["Ga", 0.6669, 0.1665, 0.5442], ["Ga", 0.8345, 0.4996, 0.5439], ["Ga", 0.0011, 0.8345, 0.5442], ["Ga", 0.0014, 0.3337, 0.5453], ["N", 0.0, 0.5, 0.5306], ["N", 0.1667, 0.8333, 0.5306], ["N", 0.0, 0.0, 0.5306], ["N", 0.1667, 0.3333, 0.5306], ["N", 0.3333, 0.6667, 0.5306], ["N", 0.3333, 0.1667, 0.5306], ["N", 0.5, 0.5, 0.5306], ["N", 0.6667, 0.8333, 0.5306], ["N", 0.5, 0.0, 0.5306], ["N", 0.6667, 0.3333, 0.5306], ["N", 0.8333, 0.6667, 0.5306], ["N", 0.8333, 0.1667, 0.5306], ["Ga", 0.0, 0.5, 0.4887], ["Ga", 0.1667, 0.8333, 0.4887], ["Ga", 0.0, 0.0, 0.4887], ["Ga", 0.1667, 0.3333, 0.4887], ["Ga", 0.3333, 0.6667, 0.4887], ["Ga", 0.3333, 0.1667, 0.4887], ["Ga", 0.5, 0.5, 0.4887], ["Ga", 0.6667, 0.8333, 0.4887], ["Ga", 0.5, 0.0, 0.4887], ["Ga", 0.6667, 0.3333, 0.4887], ["Ga", 0.8333, 0.6667, 0.4887], ["Ga", 0.8333, 0.1667, 0.4887], ["N", 0.1667, 0.6667, 0.475], ["N", 0.3333, 1.0, 0.475], ["N", 0.1667, 0.1667, 0.475], ["N", 0.3333, 0.5, 0.475], ["N", 0.5, 0.8333, 0.475], ["N", 0.5, 0.3333, 0.475], ["N", 0.6667, 0.6667, 0.475], ["N", 0.8333, 1.0, 0.475], ["N", 0.6667, 0.1667, 0.475], ["N", 0.8333, 0.5, 0.475], ["N", 0.0, 0.8333, 0.475], ["N", 1.0, 0.3333, 0.475], ["Ga", 0.1667, 0.6667, 0.4332], ["Ga", 0.3333, 1.0, 0.4332], ["Ga", 0.1667, 0.1667, 0.4332], ["Ga", 0.3333, 0.5, 0.4332], ["Ga", 0.5, 0.8333, 0.4332], ["Ga", 0.5, 0.3333, 0.4332], ["Ga", 0.6667, 0.6667, 0.4332], ["Ga", 0.8333, 1.0, 0.4332], ["Ga", 0.6667, 0.1667, 0.4332], ["Ga", 0.8333, 0.5, 0.4332], ["Ga", 0.0, 0.8333, 0.4332], ["Ga", 1.0, 0.3333, 0.4332], ["N", 0.0, 0.5, 0.4195], ["N", 0.1667, 0.8333, 0.4195], ["N", 0.0, 0.0, 0.4195], ["N", 0.1667, 0.3333, 0.4195], ["N", 0.3333, 0.6667, 0.4195], ["N", 0.3333, 0.1667, 0.4195], ["N", 0.5, 0.5, 0.4195], ["N", 0.6667, 0.8333, 0.4195], ["N", 0.5, 0.0, 0.4195], ["N", 0.6667, 0.3333, 0.4195], ["N", 0.8333, 0.6667, 0.4195], ["N", 0.8333, 0.1667, 0.4195], ["Ga", 0.0, 0.5, 0.3777], ["Ga", 0.1667, 0.8333, 0.3777], ["Ga", 0.0, 0.0, 0.3777], ["Ga", 0.1667, 0.3333, 0.3777], ["Ga", 0.3333, 0.6667, 0.3777], ["Ga", 0.3333, 0.1667, 0.3777], ["Ga", 0.5, 0.5, 0.3777], ["Ga", 0.6667, 0.8333, 0.3777], ["Ga", 0.5, 0.0, 0.3777], ["Ga", 0.6667, 0.3333, 0.3777], ["Ga", 0.8333, 0.6667, 0.3777], ["Ga", 0.8333, 0.1667, 0.3777], ["N", 0.1667, 0.6667, 0.364], ["N", 0.3333, 1.0, 0.364], ["N", 0.1667, 0.1667, 0.364], ["N", 0.3333, 0.5, 0.364], ["N", 0.5, 0.8333, 0.364], ["N", 0.5, 0.3333, 0.364], ["N", 0.6667, 0.6667, 0.364], ["N", 0.8333, 1.0, 0.364], ["N", 0.6667, 0.1667, 0.364], ["N", 0.8333, 0.5, 0.364], ["N", 0.0, 0.8333, 0.364], ["N", 1.0, 0.3333, 0.364], ["H", 0.3333, 1.0, 0.3422], ["H", 0.1667, 0.1667, 0.3422], ["H", 0.3333, 0.5, 0.3422], ["H", 0.5, 0.8333, 0.3422], ["H", 0.6667, 0.6667, 0.3422], ["H", 0.6667, 0.1667, 0.3422], ["H", 0.8333, 0.5, 0.3422], ["H", 0.0, 0.8333, 0.3422], ["H", 1.0, 0.3333, 0.3422], ["Ga", 0.9986, 0.4987, 0.0072], ["Ga", 0.1659, 0.8336, 0.0011], ["Ga", 0.9978, 0.9995, 0.9997], ["Ga", 0.1679, 0.3328, 0.9957], ["Ga", 0.3307, 0.6616, 0.9977], ["Ga", 0.3288, 0.1639, 0.0014], ["Ga", 0.4968, 0.4973, 0.9988], ["Ga", 0.6603, 0.8322, 0.9974], ["Ga", 0.4966, 0.0023, 0.0013], ["Ga", 0.6695, 0.3353, 0.0029], ["Ga", 0.8279, 0.6662, 0.0017], ["Ga", 0.8271, 0.1649, 0.9994], ["N", 0.1665, 0.6659, 0.0136], ["N", 0.3304, 0.9995, 0.0151], ["N", 0.162, 0.1677, 0.0136], ["N", 0.3311, 0.4967, 0.0126], ["N", 0.4929, 0.8318, 0.0128], ["N", 0.4989, 0.3317, 0.0137], ["N", 0.6596, 0.6654, 0.0138], ["N", 0.8305, 0.9998, 0.0126], ["N", 0.6651, 0.167, 0.0152], ["N", 0.8345, 0.5026, 0.0157], ["N", 0.9968, 0.8318, 0.0139], ["N", 0.9997, 0.3311, 0.0125], ["Ga", 0.1691, 0.6684, 0.056], ["Ga", 0.3336, 0.0005, 0.0561], ["Ga", 0.1656, 0.1671, 0.0551], ["Ga", 0.333, 0.4992, 0.0545], ["Ga", 0.4994, 0.8327, 0.0547], ["Ga", 0.4993, 0.3335, 0.0556], ["Ga", 0.6647, 0.6667, 0.0552], ["Ga", 0.8326, 0.9992, 0.0546], ["Ga", 0.6667, 0.1662, 0.0562], ["Ga", 0.8326, 0.5007, 0.0572], ["Ga", 0.9997, 0.8337, 0.0555], ["Ga", 0.0006, 0.3307, 0.0554], ["N", 0.0, 0.5, 0.0692], ["N", 0.1667, 0.8333, 0.0692], ["N", 0.0, 0.0, 0.0692], ["N", 0.1667, 0.3333, 0.0692], ["N", 0.3333, 0.6667, 0.0692], ["N", 0.3333, 0.1667, 0.0692], ["N", 0.5, 0.5, 0.0692], ["N", 0.6667, 0.8333, 0.0692], ["N", 0.5, 0.0, 0.0692], ["N", 0.6667, 0.3333, 0.0692], ["N", 0.8333, 0.6667, 0.0692], ["N", 0.8333, 0.1667, 0.0692], ["Ga", 0.0, 0.5, 0.111], ["Ga", 0.1667, 0.8333, 0.111], ["Ga", 0.0, 0.0, 0.111], ["Ga", 0.1667, 0.3333, 0.111], ["Ga", 0.3333, 0.6667, 0.111], ["Ga", 0.3333, 0.1667, 0.111], ["Ga", 0.5, 0.5, 0.111], ["Ga", 0.6667, 0.8333, 0.111], ["Ga", 0.5, 0.0, 0.111], ["Ga", 0.6667, 0.3333, 0.111], ["Ga", 0.8333, 0.6667, 0.111], ["Ga", 0.8333, 0.1667, 0.111], ["N", 0.1667, 0.6667, 0.1247], ["N", 0.3333, 1.0, 0.1247], ["N", 0.1667, 0.1667, 0.1247], ["N", 0.3333, 0.5, 0.1247], ["N", 0.5, 0.8333, 0.1247], ["N", 0.5, 0.3333, 0.1247], ["N", 0.6667, 0.6667, 0.1247], ["N", 0.8333, 1.0, 0.1247], ["N", 0.6667, 0.1667, 0.1247], ["N", 0.8333, 0.5, 0.1247], ["N", 0.0, 0.8333, 0.1247], ["N", 1.0, 0.3333, 0.1247], ["Ga", 0.1667, 0.6667, 0.1665], ["Ga", 0.3333, 1.0, 0.1665], ["Ga", 0.1667, 0.1667, 0.1665], ["Ga", 0.3333, 0.5, 0.1665], ["Ga", 0.5, 0.8333, 0.1665], ["Ga", 0.5, 0.3333, 0.1665], ["Ga", 0.6667, 0.6667, 0.1665], ["Ga", 0.8333, 1.0, 0.1665], ["Ga", 0.6667, 0.1667, 0.1665], ["Ga", 0.8333, 0.5, 0.1665], ["Ga", 0.0, 0.8333, 0.1665], ["Ga", 1.0, 0.3333, 0.1665], ["N", 0.0, 0.5, 0.1802], ["N", 0.1667, 0.8333, 0.1802], ["N", 0.0, 0.0, 0.1802], ["N", 0.1667, 0.3333, 0.1802], ["N", 0.3333, 0.6667, 0.1802], ["N", 0.3333, 0.1667, 0.1802], ["N", 0.5, 0.5, 0.1802], ["N", 0.6667, 0.8333, 0.1802], ["N", 0.5, 0.0, 0.1802], ["N", 0.6667, 0.3333, 0.1802], ["N", 0.8333, 0.6667, 0.1802], ["N", 0.8333, 0.1667, 0.1802], ["Ga", 0.0, 0.5, 0.2221], ["Ga", 0.1667, 0.8333, 0.2221], ["Ga", 0.0, 0.0, 0.2221], ["Ga", 0.1667, 0.3333, 0.2221], ["Ga", 0.3333, 0.6667, 0.2221], ["Ga", 0.3333, 0.1667, 0.2221], ["Ga", 0.5, 0.5, 0.2221], ["Ga", 0.6667, 0.8333, 0.2221], ["Ga", 0.5, 0.0, 0.2221], ["Ga", 0.6667, 0.3333, 0.2221], ["Ga", 0.8333, 0.6667, 0.2221], ["Ga", 0.8333, 0.1667, 0.2221], ["N", 0.1667, 0.6667, 0.2357], ["N", 0.3333, 1.0, 0.2357], ["N", 0.1667, 0.1667, 0.2357], ["N", 0.3333, 0.5, 0.2357], ["N", 0.5, 0.8333, 0.2357], ["N", 0.5, 0.3333, 0.2357], ["N", 0.6667, 0.6667, 0.2357], ["N", 0.8333, 1.0, 0.2357], ["N", 0.6667, 0.1667, 0.2357], ["N", 0.8333, 0.5, 0.2357], ["N", 0.0, 0.8333, 0.2357], ["N", 1.0, 0.3333, 0.2357], ["H", 0.3333, 1.0, 0.2576], ["H", 0.1667, 0.1667, 0.2576], ["H", 0.3333, 0.5, 0.2576], ["H", 0.5, 0.8333, 0.2576], ["H", 0.6667, 0.6667, 0.2576], ["H", 0.6667, 0.1667, 0.2576], ["H", 0.8333, 0.5, 0.2576], ["H", 0.0, 0.8333, 0.2576], ["H", 1.0, 0.3333, 0.2576], ["O", 0.309, 0.6367, 0.959], ["O", 0.7316, 0.0795, 0.8413], ["Ti", 0.1441, 0.9632, 0.9422], ["Sr", 0.0208, 0.8639, 0.724], ["O", 0.4139, 0.5879, 0.8357], ["O", 0.0451, 0.8414, 0.9122], ["Ti", 0.3473, 0.1495, 0.7212], ["Ti", 0.4111, 0.6777, 0.7597], ["Ti", 0.6827, 0.442, 0.8328], ["Sr", 0.1896, 0.1237, 0.6643], ["Sr", 0.5318, 0.0931, 0.8658], ["O", 0.0238, 0.4892, 0.8489], ["Ti", 0.0916, 0.5776, 0.7264], ["O", 0.7802, 0.8505, 0.7328], ["O", 0.7132, 0.365, 0.9636], ["O", 0.3087, 0.3698, 0.9082], ["O", 0.8053, 0.1833, 0.961], ["O", 0.2234, 0.6135, 0.7599], ["O", 0.1829, 0.8493, 0.9623], ["O", 0.7151, 0.5694, 0.9101], ["O", 0.7788, 0.0099, 0.7901], ["Ti", 0.8423, 0.0146, 0.8609], ["O", 0.0062, 0.0863, 0.6324], ["O", 0.4838, 0.716, 0.7231], ["Sr", 0.9387, 0.5807, 0.8905], ["Sr", 0.5701, 0.6194, 0.8752], ["Sr", 0.2425, 0.3173, 0.7582], ["O", 0.4896, 0.4572, 0.9589], ["O", 0.7134, 0.5264, 0.7487], ["O", 0.3907, 0.6393, 0.9035], ["O", 0.5475, 0.3879, 0.7977], ["O", 0.8658, 0.6688, 0.6359], ["O", 0.1715, 0.3374, 0.9565], ["Ti", 0.6617, 0.9, 0.7201], ["Ti", 0.2584, 0.5056, 0.9285], ["Sr", 0.376, 0.8609, 0.6772], ["O", 0.0262, 0.6657, 0.7466], ["O", 0.6264, 0.6039, 0.6753], ["O", 0.7357, 0.3321, 0.8523], ["Ti", 0.8454, 0.1737, 0.7746], ["Ti", 0.6599, 0.1757, 0.6537], ["Sr", 0.2777, 0.6721, 0.8616], ["O", 0.7215, 0.8354, 0.8381], ["O", 0.5071, 0.0411, 0.9624], ["O", 0.2112, 0.092, 0.7462], ["O", 0.254, 0.3179, 0.8117], ["O", 0.8992, 0.6679, 0.6871], ["O", 0.6836, 0.9441, 0.683], ["Ti", 0.9001, 0.3098, 0.8423], ["Ti", 0.6262, 0.1401, 0.7306], ["O", 0.9697, 0.2154, 0.8662], ["O", 0.0068, 0.2336, 0.7532], ["Ti", 0.6636, 0.3826, 0.7706], ["O", 0.9485, 0.7922, 0.8024], ["O", 0.9938, 0.979, 0.8554], ["O", 0.9196, 0.4066, 0.719], ["O", 0.3007, 0.0686, 0.8568], ["Ti", 0.0268, 0.6666, 0.6601], ["Ti", 0.7922, 0.7346, 0.6634], ["O", 0.708, 0.2277, 0.7682], ["Sr", 0.812, 0.8138, 0.9307], ["O", 0.7745, 0.103, 0.7316], ["O", 0.4683, 0.8794, 0.8368], ["O", 0.6693, 0.3289, 0.6386], ["Ti", 0.6196, 0.9066, 0.819], ["Ti", 0.988, 0.2847, 0.7159], ["Sr", 0.3791, 0.5279, 0.6808], ["O", 0.9992, 0.5164, 0.6406], ["O", 0.3258, 0.321, 0.626], ["O", 0.505, 0.9629, 0.7285], ["Ti", 0.3561, 0.2656, 0.9311], ["Ti", 0.6499, 0.1882, 0.9441], ["O", 0.932, 0.3012, 0.805], ["O", 0.6478, 0.8324, 0.9595], ["O", 0.0048, 0.9831, 0.9599], ["O", 0.2742, 0.0068, 0.6962], ["Sr", 0.2152, 0.2287, 0.8605], ["O", 0.4421, 0.5415, 0.775], ["O", 0.1447, 0.6734, 0.6923], ["O", 0.9807, 0.1779, 0.6851], ["O", 0.5289, 0.2873, 0.925], ["O", 0.7485, 0.8467, 0.6371], ["O", 0.2387, 0.0957, 0.9106], ["O", 0.0986, 0.4765, 0.9132], ["O", 0.5311, 0.2454, 0.739], ["Sr", 0.4716, 0.8473, 0.9313], ["O", 0.3482, 0.2931, 0.7023], ["O", 0.1576, 0.8282, 0.6414], ["O", 0.5008, 0.0308, 0.6393], ["O", 0.2929, 0.1435, 0.9628], ["O", 0.5321, 0.8112, 0.7835], ["Sr", 0.0434, 0.6172, 0.7969], ["O", 0.7905, 0.6322, 0.9638], ["Ti", 0.6549, 0.4794, 0.9433], ["Ti", 0.9346, 0.8026, 0.8388], ["Sr", 0.6874, 0.4455, 0.6992], ["O", 0.3567, 0.6669, 0.6432], ["O", 0.7985, 0.1456, 0.6387], ["Sr", 0.7259, 0.7267, 0.7765], ["O", 0.7978, 0.4696, 0.8006], ["O", 0.6768, 0.1462, 0.91], ["O", 0.7823, 0.9572, 0.8954], ["O", 0.9266, 0.9171, 0.6786], ["O", 0.164, 0.4309, 0.7153], ["O", 0.0768, 0.7778, 0.8548], ["O", 0.5103, 0.4127, 0.8475], ["Sr", 0.9578, 0.2136, 0.9221], ["Ti", 0.8634, 0.0272, 0.6612], ["O", 0.3202, 0.8829, 0.8922], ["Ti", 0.199, 0.9334, 0.8808], ["Ti", 0.4213, 0.4587, 0.8141], ["O", 0.7876, 0.6191, 0.8493], ["O", 0.6459, 0.1995, 0.6917]]}, "structure_after_r2scan": {"lattice_angstrom": [[9.567, 5.524, 0.0], [-9.567, 5.524, 0.0], [0.0, 0.0, 46.782]], "sites_fractional": [["Ga", 0.0056, 0.5017, 0.6011], ["Ga", 0.1658, 0.8341, 0.6012], ["Ga", 0.996, 0.0033, 0.5977], ["Ga", 0.1795, 0.3268, 0.5998], ["Ga", 0.3375, 0.6691, 0.6046], ["Ga", 0.3349, 0.1816, 0.5973], ["Ga", 0.4851, 0.4855, 0.5986], ["Ga", 0.6714, 0.8317, 0.6012], ["Ga", 0.5014, 0.0035, 0.5998], ["Ga", 0.6737, 0.3374, 0.5985], ["Ga", 0.8352, 0.665, 0.5976], ["Ga", 0.8362, 0.1641, 0.5993], ["N", 0.172, 0.6703, 0.5873], ["N", 0.3328, 0.0061, 0.5879], ["N", 0.1649, 0.1619, 0.5828], ["N", 0.3317, 0.504, 0.5858], ["N", 0.504, 0.8359, 0.5881], ["N", 0.5079, 0.3353, 0.5846], ["N", 0.6599, 0.6575, 0.5875], ["N", 0.8285, 0.9977, 0.5843], ["N", 0.6701, 0.1685, 0.5856], ["N", 0.8397, 0.5, 0.5851], ["N", 0.0011, 0.837, 0.586], ["N", 0.0081, 0.3329, 0.5886], ["Ga", 0.1681, 0.6671, 0.5455], ["Ga", 0.3327, 0.0004, 0.545], ["Ga", 0.166, 0.1663, 0.5426], ["Ga", 0.3327, 0.5015, 0.5444], ["Ga", 0.5004, 0.8329, 0.5457], ["Ga", 0.5016, 0.334, 0.5432], ["Ga", 0.6653, 0.6657, 0.5448], ["Ga", 0.8321, 0.9996, 0.5436], ["Ga", 0.667, 0.1665, 0.5443], ["Ga", 0.8346, 0.4997, 0.544], ["Ga", 0.0013, 0.8347, 0.5443], ["Ga", 0.0015, 0.3336, 0.5454], ["N", 0.0, 0.5, 0.5306], ["N", 0.1667, 0.8333, 0.5306], ["N", 0.0, 0.0, 0.5306], ["N", 0.1667, 0.3333, 0.5306], ["N", 0.3333, 0.6667, 0.5306], ["N", 0.3333, 0.1667, 0.5306], ["N", 0.5, 0.5, 0.5306], ["N", 0.6667, 0.8333, 0.5306], ["N", 0.5, 0.0, 0.5306], ["N", 0.6667, 0.3333, 0.5306], ["N", 0.8333, 0.6667, 0.5306], ["N", 0.8333, 0.1667, 0.5306], ["Ga", 0.0, 0.5, 0.4887], ["Ga", 0.1667, 0.8333, 0.4887], ["Ga", 0.0, 0.0, 0.4887], ["Ga", 0.1667, 0.3333, 0.4887], ["Ga", 0.3333, 0.6667, 0.4887], ["Ga", 0.3333, 0.1667, 0.4887], ["Ga", 0.5, 0.5, 0.4887], ["Ga", 0.6667, 0.8333, 0.4887], ["Ga", 0.5, 0.0, 0.4887], ["Ga", 0.6667, 0.3333, 0.4887], ["Ga", 0.8333, 0.6667, 0.4887], ["Ga", 0.8333, 0.1667, 0.4887], ["N", 0.1667, 0.6667, 0.475], ["N", 0.3333, 1.0, 0.475], ["N", 0.1667, 0.1667, 0.475], ["N", 0.3333, 0.5, 0.475], ["N", 0.5, 0.8333, 0.475], ["N", 0.5, 0.3333, 0.475], ["N", 0.6667, 0.6667, 0.475], ["N", 0.8333, 1.0, 0.475], ["N", 0.6667, 0.1667, 0.475], ["N", 0.8333, 0.5, 0.475], ["N", 0.0, 0.8333, 0.475], ["N", 1.0, 0.3333, 0.475], ["Ga", 0.1667, 0.6667, 0.4332], ["Ga", 0.3333, 1.0, 0.4332], ["Ga", 0.1667, 0.1667, 0.4332], ["Ga", 0.3333, 0.5, 0.4332], ["Ga", 0.5, 0.8333, 0.4332], ["Ga", 0.5, 0.3333, 0.4332], ["Ga", 0.6667, 0.6667, 0.4332], ["Ga", 0.8333, 1.0, 0.4332], ["Ga", 0.6667, 0.1667, 0.4332], ["Ga", 0.8333, 0.5, 0.4332], ["Ga", 0.0, 0.8333, 0.4332], ["Ga", 1.0, 0.3333, 0.4332], ["N", 0.0, 0.5, 0.4195], ["N", 0.1667, 0.8333, 0.4195], ["N", 0.0, 0.0, 0.4195], ["N", 0.1667, 0.3333, 0.4195], ["N", 0.3333, 0.6667, 0.4195], ["N", 0.3333, 0.1667, 0.4195], ["N", 0.5, 0.5, 0.4195], ["N", 0.6667, 0.8333, 0.4195], ["N", 0.5, 0.0, 0.4195], ["N", 0.6667, 0.3333, 0.4195], ["N", 0.8333, 0.6667, 0.4195], ["N", 0.8333, 0.1667, 0.4195], ["Ga", 0.0, 0.5, 0.3777], ["Ga", 0.1667, 0.8333, 0.3777], ["Ga", 0.0, 0.0, 0.3777], ["Ga", 0.1667, 0.3333, 0.3777], ["Ga", 0.3333, 0.6667, 0.3777], ["Ga", 0.3333, 0.1667, 0.3777], ["Ga", 0.5, 0.5, 0.3777], ["Ga", 0.6667, 0.8333, 0.3777], ["Ga", 0.5, 0.0, 0.3777], ["Ga", 0.6667, 0.3333, 0.3777], ["Ga", 0.8333, 0.6667, 0.3777], ["Ga", 0.8333, 0.1667, 0.3777], ["N", 0.1667, 0.6667, 0.364], ["N", 0.3333, 1.0, 0.364], ["N", 0.1667, 0.1667, 0.364], ["N", 0.3333, 0.5, 0.364], ["N", 0.5, 0.8333, 0.364], ["N", 0.5, 0.3333, 0.364], ["N", 0.6667, 0.6667, 0.364], ["N", 0.8333, 1.0, 0.364], ["N", 0.6667, 0.1667, 0.364], ["N", 0.8333, 0.5, 0.364], ["N", 0.0, 0.8333, 0.364], ["N", 1.0, 0.3333, 0.364], ["H", 0.3333, 1.0, 0.3422], ["H", 0.1667, 0.1667, 0.3422], ["H", 0.3333, 0.5, 0.3422], ["H", 0.5, 0.8333, 0.3422], ["H", 0.6667, 0.6667, 0.3422], ["H", 0.6667, 0.1667, 0.3422], ["H", 0.8333, 0.5, 0.3422], ["H", 0.0, 0.8333, 0.3422], ["H", 1.0, 0.3333, 0.3422], ["Ga", 0.0002, 0.4993, 0.0068], ["Ga", 0.167, 0.8338, 0.0011], ["Ga", 0.9985, 0.9984, 1.0], ["Ga", 0.1711, 0.3334, 0.9966], ["Ga", 0.3316, 0.6626, 0.998], ["Ga", 0.3296, 0.1637, 0.0008], ["Ga", 0.4973, 0.4993, 0.9984], ["Ga", 0.6618, 0.8324, 0.9975], ["Ga", 0.4978, 0.0009, 0.0013], ["Ga", 0.6671, 0.3347, 0.0017], ["Ga", 0.8269, 0.6639, 0.0002], ["Ga", 0.8332, 0.1655, 0.0007], ["N", 0.1674, 0.6664, 0.0138], ["N", 0.3325, 0.0004, 0.015], ["N", 0.1634, 0.1667, 0.0137], ["N", 0.3324, 0.4981, 0.013], ["N", 0.4947, 0.8316, 0.0131], ["N", 0.4988, 0.3327, 0.0133], ["N", 0.661, 0.6655, 0.0136], ["N", 0.8319, 0.9988, 0.0131], ["N", 0.668, 0.1685, 0.0145], ["N", 0.8338, 0.5001, 0.0147], ["N", 0.9963, 0.8297, 0.0136], ["N", 0.0036, 0.333, 0.013], ["Ga", 0.1692, 0.6686, 0.056], ["Ga", 0.3338, 0.0007, 0.0559], ["Ga", 0.1659, 0.167, 0.0551], ["Ga", 0.3334, 0.4996, 0.0546], ["Ga", 0.4996, 0.8327, 0.0547], ["Ga", 0.4992, 0.3336, 0.0552], ["Ga", 0.6649, 0.6667, 0.0549], ["Ga", 0.8327, 0.9987, 0.0549], ["Ga", 0.6667, 0.1666, 0.0558], ["Ga", 0.8322, 0.5005, 0.0566], ["Ga", 0.9992, 0.833, 0.0553], ["Ga", 0.0013, 0.3315, 0.0556], ["N", 0.0, 0.5, 0.0692], ["N", 0.1667, 0.8333, 0.0692], ["N", 0.0, 0.0, 0.0692], ["N", 0.1667, 0.3333, 0.0692], ["N", 0.3333, 0.6667, 0.0692], ["N", 0.3333, 0.1667, 0.0692], ["N", 0.5, 0.5, 0.0692], ["N", 0.6667, 0.8333, 0.0692], ["N", 0.5, 0.0, 0.0692], ["N", 0.6667, 0.3333, 0.0692], ["N", 0.8333, 0.6667, 0.0692], ["N", 0.8333, 0.1667, 0.0692], ["Ga", 0.0, 0.5, 0.111], ["Ga", 0.1667, 0.8333, 0.111], ["Ga", 0.0, 0.0, 0.111], ["Ga", 0.1667, 0.3333, 0.111], ["Ga", 0.3333, 0.6667, 0.111], ["Ga", 0.3333, 0.1667, 0.111], ["Ga", 0.5, 0.5, 0.111], ["Ga", 0.6667, 0.8333, 0.111], ["Ga", 0.5, 0.0, 0.111], ["Ga", 0.6667, 0.3333, 0.111], ["Ga", 0.8333, 0.6667, 0.111], ["Ga", 0.8333, 0.1667, 0.111], ["N", 0.1667, 0.6667, 0.1247], ["N", 0.3333, 1.0, 0.1247], ["N", 0.1667, 0.1667, 0.1247], ["N", 0.3333, 0.5, 0.1247], ["N", 0.5, 0.8333, 0.1247], ["N", 0.5, 0.3333, 0.1247], ["N", 0.6667, 0.6667, 0.1247], ["N", 0.8333, 1.0, 0.1247], ["N", 0.6667, 0.1667, 0.1247], ["N", 0.8333, 0.5, 0.1247], ["N", 0.0, 0.8333, 0.1247], ["N", 1.0, 0.3333, 0.1247], ["Ga", 0.1667, 0.6667, 0.1665], ["Ga", 0.3333, 1.0, 0.1665], ["Ga", 0.1667, 0.1667, 0.1665], ["Ga", 0.3333, 0.5, 0.1665], ["Ga", 0.5, 0.8333, 0.1665], ["Ga", 0.5, 0.3333, 0.1665], ["Ga", 0.6667, 0.6667, 0.1665], ["Ga", 0.8333, 1.0, 0.1665], ["Ga", 0.6667, 0.1667, 0.1665], ["Ga", 0.8333, 0.5, 0.1665], ["Ga", 0.0, 0.8333, 0.1665], ["Ga", 1.0, 0.3333, 0.1665], ["N", 0.0, 0.5, 0.1802], ["N", 0.1667, 0.8333, 0.1802], ["N", 0.0, 0.0, 0.1802], ["N", 0.1667, 0.3333, 0.1802], ["N", 0.3333, 0.6667, 0.1802], ["N", 0.3333, 0.1667, 0.1802], ["N", 0.5, 0.5, 0.1802], ["N", 0.6667, 0.8333, 0.1802], ["N", 0.5, 0.0, 0.1802], ["N", 0.6667, 0.3333, 0.1802], ["N", 0.8333, 0.6667, 0.1802], ["N", 0.8333, 0.1667, 0.1802], ["Ga", 0.0, 0.5, 0.2221], ["Ga", 0.1667, 0.8333, 0.2221], ["Ga", 0.0, 0.0, 0.2221], ["Ga", 0.1667, 0.3333, 0.2221], ["Ga", 0.3333, 0.6667, 0.2221], ["Ga", 0.3333, 0.1667, 0.2221], ["Ga", 0.5, 0.5, 0.2221], ["Ga", 0.6667, 0.8333, 0.2221], ["Ga", 0.5, 0.0, 0.2221], ["Ga", 0.6667, 0.3333, 0.2221], ["Ga", 0.8333, 0.6667, 0.2221], ["Ga", 0.8333, 0.1667, 0.2221], ["N", 0.1667, 0.6667, 0.2357], ["N", 0.3333, 1.0, 0.2357], ["N", 0.1667, 0.1667, 0.2357], ["N", 0.3333, 0.5, 0.2357], ["N", 0.5, 0.8333, 0.2357], ["N", 0.5, 0.3333, 0.2357], ["N", 0.6667, 0.6667, 0.2357], ["N", 0.8333, 1.0, 0.2357], ["N", 0.6667, 0.1667, 0.2357], ["N", 0.8333, 0.5, 0.2357], ["N", 0.0, 0.8333, 0.2357], ["N", 1.0, 0.3333, 0.2357], ["H", 0.3333, 1.0, 0.2576], ["H", 0.1667, 0.1667, 0.2576], ["H", 0.3333, 0.5, 0.2576], ["H", 0.5, 0.8333, 0.2576], ["H", 0.6667, 0.6667, 0.2576], ["H", 0.6667, 0.1667, 0.2576], ["H", 0.8333, 0.5, 0.2576], ["H", 0.0, 0.8333, 0.2576], ["H", 1.0, 0.3333, 0.2576], ["O", 0.3116, 0.6402, 0.9594], ["O", 0.7233, 0.0825, 0.8403], ["Ti", 0.1447, 0.9644, 0.943], ["Sr", 0.02, 0.8617, 0.7244], ["O", 0.3952, 0.5758, 0.8364], ["O", 0.0454, 0.8393, 0.9129], ["Ti", 0.3522, 0.1479, 0.7209], ["Ti", 0.4123, 0.6762, 0.7593], ["Ti", 0.6847, 0.446, 0.8329], ["Sr", 0.1895, 0.134, 0.6658], ["Sr", 0.5292, 0.1008, 0.8666], ["O", 0.0207, 0.4834, 0.8508], ["Ti", 0.0945, 0.5744, 0.7253], ["O", 0.7794, 0.8482, 0.7339], ["O", 0.6857, 0.3467, 0.9613], ["O", 0.2592, 0.3545, 0.907], ["O", 0.8295, 0.1866, 0.9616], ["O", 0.224, 0.6069, 0.7589], ["O", 0.1844, 0.8492, 0.9626], ["O", 0.7115, 0.5755, 0.9091], ["O", 0.783, 0.0111, 0.7897], ["Ti", 0.8238, 0.0019, 0.8594], ["O", 0.007, 0.0849, 0.6325], ["O", 0.4838, 0.7159, 0.7227], ["Sr", 0.9353, 0.5772, 0.8923], ["Sr", 0.5729, 0.6325, 0.8736], ["Sr", 0.2494, 0.3165, 0.7574], ["O", 0.4816, 0.4648, 0.9586], ["O", 0.7138, 0.5292, 0.7499], ["O", 0.3818, 0.6345, 0.9031], ["O", 0.5467, 0.3845, 0.7981], ["O", 0.8678, 0.6674, 0.6357], ["O", 0.1834, 0.3361, 0.9574], ["Ti", 0.6632, 0.9007, 0.721], ["Ti", 0.2515, 0.5098, 0.9287], ["Sr", 0.3785, 0.8618, 0.6771], ["O", 0.0307, 0.6641, 0.7455], ["O", 0.6284, 0.6014, 0.675], ["O", 0.7347, 0.3355, 0.853], ["Ti", 0.8513, 0.1769, 0.7751], ["Ti", 0.6619, 0.1779, 0.6536], ["Sr", 0.2732, 0.6766, 0.8613], ["O", 0.6944, 0.832, 0.8359], ["O", 0.5176, 0.0338, 0.9625], ["O", 0.213, 0.0888, 0.7452], ["O", 0.2557, 0.3106, 0.8105], ["O", 0.9009, 0.667, 0.687], ["O", 0.6861, 0.9421, 0.6836], ["Ti", 0.8953, 0.3065, 0.843], ["Ti", 0.6324, 0.1433, 0.7307], ["O", 0.9567, 0.203, 0.8664], ["O", 0.0128, 0.2366, 0.7535], ["Ti", 0.6647, 0.3833, 0.7713], ["O", 0.9624, 0.7887, 0.8021], ["O", 0.9748, 0.967, 0.8534], ["O", 0.922, 0.4051, 0.7188], ["O", 0.2942, 0.0682, 0.8579], ["Ti", 0.0278, 0.6637, 0.6598], ["Ti", 0.7948, 0.7322, 0.6635], ["O", 0.7126, 0.2288, 0.7684], ["Sr", 0.8132, 0.8119, 0.9304], ["O", 0.7795, 0.104, 0.7315], ["O", 0.4559, 0.8843, 0.8355], ["O", 0.669, 0.3287, 0.6381], ["Ti", 0.6076, 0.9154, 0.8174], ["Ti", 0.9895, 0.2819, 0.7161], ["Sr", 0.383, 0.5299, 0.681], ["O", 0.0001, 0.5128, 0.6403], ["O", 0.3249, 0.3196, 0.6263], ["O", 0.5082, 0.9672, 0.7279], ["Ti", 0.3308, 0.2738, 0.9318], ["Ti", 0.6719, 0.1804, 0.9468], ["O", 0.9356, 0.3046, 0.8056], ["O", 0.6537, 0.8359, 0.9595], ["O", 0.0042, 0.9829, 0.9602], ["O", 0.2799, 0.0115, 0.6945], ["Sr", 0.2027, 0.2235, 0.8593], ["O", 0.4466, 0.5449, 0.7758], ["O", 0.1476, 0.6706, 0.6913], ["O", 0.982, 0.175, 0.6851], ["O", 0.4988, 0.3125, 0.9191], ["O", 0.7488, 0.8453, 0.6372], ["O", 0.2204, 0.0968, 0.9111], ["O", 0.0865, 0.4805, 0.9166], ["O", 0.5359, 0.2472, 0.7391], ["Sr", 0.4796, 0.8469, 0.9301], ["O", 0.3545, 0.2956, 0.7032], ["O", 0.1586, 0.8231, 0.641], ["O", 0.5038, 0.0309, 0.6392], ["O", 0.2966, 0.1426, 0.9622], ["O", 0.5297, 0.8204, 0.7813], ["Sr", 0.0444, 0.6056, 0.7951], ["O", 0.7824, 0.6214, 0.9628], ["Ti", 0.6375, 0.4733, 0.9407], ["Ti", 0.9525, 0.8, 0.8389], ["Sr", 0.6885, 0.4477, 0.7006], ["O", 0.3615, 0.6665, 0.6425], ["O", 0.7991, 0.1451, 0.6388], ["Sr", 0.7323, 0.7365, 0.7792], ["O", 0.799, 0.47, 0.801], ["O", 0.6833, 0.156, 0.9108], ["O", 0.7533, 0.9299, 0.8928], ["O", 0.9267, 0.9148, 0.6787], ["O", 0.1658, 0.4276, 0.7143], ["O", 0.0882, 0.7765, 0.8572], ["O", 0.5149, 0.4218, 0.8474], ["Sr", 0.9774, 0.2175, 0.9206], ["Ti", 0.8618, 0.0232, 0.6614], ["O", 0.331, 0.8953, 0.894], ["Ti", 0.2023, 0.9364, 0.8832], ["Ti", 0.4189, 0.4568, 0.8145], ["O", 0.7938, 0.6277, 0.8485], ["O", 0.65, 0.2026, 0.6916]]}, "definitions": "The barrier for holes is the channel's valence edge less the insulator's, and that for electrons is the insulator's conduction edge less the channel's. By our own rule, the glass's valence edge passes over one filled level for every 20 anions, which in oxides usually puts it 0.2 to 0.7 eV under the highest, and with nitrogen can put it further. Its conduction edge passes over up to as many empty levels that are spread over fewer than ten atoms.", "run_times": ["r²SCAN and HSE06 on the channel's crystal (4 atoms): 11 s on 16 vCPUs (Intel Xeon).", "melt, quench and vibrations of the glass with PET-MAD, 6 runs (104 atoms): 2,027 to 2,237 s each on 4 vCPUs (AMD EPYC).", "r²SCAN relaxation of the glass in the DFT code, 6 runs (104 atoms): 113 to 345 s each on 16 vCPUs (AMD EPYC).", "levels of the glass in the DFT code, once with HSE06 and twice with dielectric-dependent PBE0, 6 runs (104 atoms): 245 to 674 s each on 16 vCPUs (AMD EPYC, Intel Xeon).", "melt and quench of the insulator on the channel with PET-MAD, 10 runs (281 atoms): 1,000 to 1,819 s each on 16 vCPUs (AMD EPYC).", "r²SCAN relaxation of the stack in the DFT code, 10 runs (371 atoms): 382 to 2,041 s each on 16 vCPUs (AMD EPYC, Intel Xeon)."]}